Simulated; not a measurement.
{"formula": "Co2PtSe6", "space_group": "C2/m", "property": "plasma frequency and Fermi velocity", "method": {"name": "r²SCAN+rVV10", "program": "The DFT code and BoltzTraP2 26.3.1", "known_error": "In our tests on 28 metals, its plasma frequencies missed the measured ones by 13% in the median and were mostly too high, most of all in the magnets Fe and FeSn, at 1.7 and 2.6 times the measured."}, "notes": ["BoltzTraP2 interpolated the bands from 2430 irreducible k-points. The sums over the Fermi surface are at 300 K, without spin–orbit coupling. The plasma frequency is Drude's, unscreened. All electrons are taken to have one mean free path λ, which isn't calculated. Correlations that make electrons heavier are left out."], "caution": "The crystal's structure or ground state is in some doubt; see the notes after the results.", "values": {"plasma_frequency_eV": 2.56, "rms_fermi_velocity_1e5_m_per_s": 3.15, "resistivity_times_mean_free_path_1e-16_ohm_m2": 26.1, "lowest_plasma_frequency_eV": 1.39, "highest_plasma_frequency_eV": 3.54, "resistivity_times_mean_free_path_along_best_axis_1e-16_ohm_m2": 14.2, "resistivity_times_mean_free_path_along_worst_axis_1e-16_ohm_m2": 77.4}, "structure": {"cell": {"a": 14.952, "b": 3.528, "c": 6.882, "beta": 101.61}, "sites": [["Co", "4i", 0.3281, 0, 0.6521], ["Pt", "2a", 0, 0, 0], ["Se", "4i", 0.17, 0, 0.1124], ["Se", "4i", 0.1684, 0, 0.5742], ["Se", "4i", 0.4905, 0, 0.7435]], "relaxed_in": "r²SCAN+rVV10", "starting_structure": "a calculated one from the Alexandria database"}, "ground_state": {"method": "r²SCAN+rVV10", "program": "dft", "energy_above_hull_meV_per_atom": 78, "magnetic_order": "none"}, "notes_on_the_results": {"notes": ["The plasma frequency is 3.54 eV along b, 2.27 at 21° from [101] and 1.39 at 20° from [10−1], with a root mean square of 2.56. On their own k-mesh, these sums have 0.50 states per eV and atom at the Fermi level.", "The resistivity times λ is 14.2 × 10⁻¹⁶ Ω m² along b, 31.6 at 23° from [101] and 77.4 at 18° from [10−1], with a harmonic mean of 26.1.", "The remaining notes are on the crystal's structure and ground state.", "Started from a learned potential's guess instead, DFT relaxes the crystal into another form, with space group C2/m and 18.60 Å³ per atom, which is 38 meV per atom lower, and which the energy above the hull doesn't count."]}, "run_times": {"this_property": ["r²SCAN+rVV10 single point with band energies, 8 runs (9 atoms, 288 k-points): from 10 s (bands at 128 k-points) to 36 s (bands at 1,215 k-points) on 16 vCPUs (AMD EPYC), summing to 2.8 min.", "BoltzTraP2, band interpolation and Boltzmann transport, 4 runs (9 atoms, 5 bands): from 2 s (128 irreducible k-points) to 30 s (2,430 irreducible k-points) on 4 vCPUs (AMD EPYC), summing to 40 s.", "Together these used 47 vCPU-minutes."]}}